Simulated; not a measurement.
{"title": "Diffusion of Sb through Nb₄N₃, by Nb vacancies", "series": ["Guests in Nb₄N₃, on the Nb site", "Sb in conducting nitrides, on a metal's site"], "method": "Plane-wave PAW DFT in our DFT code, in a neutral periodic cell of the ideal crystal, of fixed size, at 0 K, with no zero-point energy or spin–orbit coupling. The learned potentials PET-MAD-S 1.6 and PET-OMat-S 1.0 proposed starting structures, and give none of the values. r²SCAN relaxed them with quicker settings: a 2×2×2 k-mesh, a smearing of 0.2 eV, coarser grids, larger cores for a host's late metals, and plane waves that fade out around 390 eV. r²SCAN's energies are single points at those structures, on a 6×6×6 mesh (interpolated from a coarser one) with that cutoff at 510 eV and a search for lower electronic and magnetic states, and are extrapolated from a smearing of 0.1 eV to none. PBEsol, RPBE and optB86b-vdW gave single points on the coarse mesh, with spin only where r²SCAN has moments and with those structures stretched to each one's own lattice, and take r²SCAN's correction for the mesh.", "search": "As the barrier was high, each potential led a search of its own. In the one that is kept, the potential found 36 forms and tried 215 paths between them. Over both, r²SCAN made 52 relaxations, screened the saddles that could matter by single points, and made 28 climbing-image elastic bands, from bent starts. No saddle's vibrations were calculated. The search allows one vacancy, within 5.5 Å of the guest, and at most one host atom on a wrong site, so it leaves out clusters of vacancies. This is diffusion through the perfect lattice, while in a real film grain boundaries are often much faster.", "definitions": "The migration barrier is the highest saddle of the lowest path found on which the guest can travel without end, over the defect's lowest form. The pair has to travel as a whole, so the vacancy must also get round the guest, or leave it and come back. A binding energy is positive where the two attract. The activation energies are the highest saddle over the lone guest on its site, with and without the cost of making the vacancy, and hold at low temperature while few guests are paired. But where a vacancy costs less than the binding energy, most guests on these sites are paired in equilibrium, so the one with equilibrium vacancies counts from the pair, and equals the migration barrier. Clusters aren't allowed for. A guest that prefers another sort of site has to pay that difference too. A removed host atom goes to a reservoir at either of two limits. Each is where the host meets that pure element (body-centred cubic Nb; N₂ gas) or, if that comes first, where the other element's vacancies cost nothing. Each method has its own limits, which are named as in r²SCAN. These are outer bounds, which ignore antisites, the host's other compounds and any that the guest would form. A relaxation volume is by how much the defect would swell the crystal at a fixed shape (which the bulk modulus also assumes), and directions are on the conventional cell's three axes.", "known_errors": "Against measurements, the main method's activation energies with equilibrium vacancies, taken at a pure element's chemical potential or midway between the two and not at these records' narrower limits, were 51% off on average (2.25 eV, and at worst 101% too high, for Mo in MoSi₂) for 10 cases in TiC, ZrC, NbC, NiAl, MoSi₂, TiSi₂, CoSi₂ and TiN, and 9 were too high. That misses our mark for the values. The other functionals erred alike. The cell's size and the search's limits explain a part. The rest, which wasn't tested, is probably that real samples are off stoichiometry, and diffuse by clusters of defects or along boundaries. So diffusion in a real film may be many decades faster. The barrier wasn't checked apart from the other terms. In tests, a final mesh 1.6 times as dense moved 9 barriers by 0.01 eV on average (0.4% of their size, and 0.03 eV at most), and 21 vacancies' formation energies by 0.03 eV on average (1.4% of their size, and 0.13 eV at most). Cells of twice the size moved 14 barriers by 0.09 eV on average (3.0% of their size, and 0.39 eV at most), and 12 vacancies' formation energies by 0.07 eV on average (2.3% of their size, and 0.29 eV at most). VASP in our DFT code's place moved 7 barriers by 0.01 eV on average (0.3% of their size, and 0.02 eV at most), and 4 vacancies' formation energies by 0.01 eV on average (0.3% of their size, and 0.02 eV at most). The search can miss a lower path or form. Of 53 routes that a test searched again, twice as hard and with other potentials, 4 ended with a saddle or a resting form over 0.1 eV lower, and 2 with one that much higher, by up to 23% of the barrier. Binding energies are less sure in proportion. The denser mesh moved 7 of them by 0.03 eV on average (9% of their size, and 0.06 eV at most), and the larger cells moved 10 by 0.04 eV (10%, and 0.14 eV at most).", "doubts": ["Some of these results are doubtful; see the notes after them."], "host": {"name": "Nb₄N₃", "structure": "Nb₄N₃ type, which is rock salt with ordered vacancies on a quarter of the nitrogen sites", "space_group": "I4/mmm (139)", "r²SCAN lattice constants, Å": [4.396, 4.396, 8.615], "r²SCAN bulk modulus, GPa": 299, "supercell": "112 sites, at least 12.31 Å from their images", "formation energy, eV per atom": {"r²SCAN": -1.13, "PBEsol": -1.17, "RPBE": -0.84, "optB86b-vdW": -1.16}, "r²SCAN mean Bader charges, e": {"Nb": 1.36, "N": -1.82}, "r²SCAN chemical potentials, in eV from the pure elements'": {"Nb-rich (where N vacancies cost nothing)": {"Nb": -0.1, "N": -2.51}, "N-rich (where Nb vacancies cost nothing)": {"Nb": -1.73, "N": -0.34}}}, "values": {"migration barrier, eV": {"r²SCAN": 4.71, "PBEsol": 4.57, "RPBE": 4.19, "optB86b-vdW": 4.56}, "vacancy's formation energy, eV": {"against pure Nb": {"r²SCAN": 1.73, "PBEsol": 2.21, "RPBE": 1.45, "optB86b-vdW": 2.07}, "Nb-rich (where N vacancies cost nothing)": {"r²SCAN": 1.63, "PBEsol": 2.2, "RPBE": 1.37, "optB86b-vdW": 2.05}, "N-rich (where Nb vacancies cost nothing)": {"r²SCAN": 0.0, "PBEsol": 0.16, "RPBE": 0.0, "optB86b-vdW": 0.04}}, "activation energy with equilibrium vacancies, eV": {"Nb-rich (where N vacancies cost nothing)": {"r²SCAN": 4.71, "PBEsol": 5.08, "RPBE": 4.19, "optB86b-vdW": 4.93}, "N-rich (where Nb vacancies cost nothing)": {"r²SCAN": 4.71, "PBEsol": 4.57, "RPBE": 4.19, "optB86b-vdW": 4.56}}, "binding energy of the lowest pair, eV": {"r²SCAN": 1.75, "PBEsol": 1.68, "RPBE": 1.46, "optB86b-vdW": 1.68}, "activation energy at a fixed concentration of vacancies, eV": {"r²SCAN": 2.96, "PBEsol": 2.89, "RPBE": 2.73, "optB86b-vdW": 2.88}, "the path's highest hop that moves the guest": {"note": "Only converged hops that the travel needs count here, and not any that merely lead to its start, so the printed path can have a higher one.", "in which": "the guest moves 3.1 Å", "its top over the lowest pair, eV": {"r²SCAN": 3.95, "PBEsol": 3.81, "RPBE": 3.56, "optB86b-vdW": 3.84}}, "directions": "That barrier is for travel within the (0 0 1) plane or any equivalent. A vacancy that goes further than 5.5 Å from the guest wasn't tried, and might open more directions at that barrier.", "migration barrier in all three dimensions (an upper bound), eV": {"r²SCAN": 5.34, "PBEsol": 5.07, "RPBE": 4.91, "optB86b-vdW": 5.07}, "agreement": "r²SCAN, PBEsol, RPBE and optB86b-vdW put the migration barrier from 4.19 to 4.71 eV, a spread of 11% of r²SCAN's value."}, "rates": {"about": "Each is log₁₀ of a rate in s⁻¹, as ν exp(−E/kT) with that functional's energy. ν is 4.1 THz, the frequency in a sine-shaped well of the limiting hop's r²SCAN height, length and mass. That leaves out the entropy and the number of equivalent hops, which can add two or more decades, and an error of 0.1 eV is 0.75 decades at 400 °C.", "one pair's passages over the highest saddle": {"100 °C": {"r²SCAN": -51.0, "PBEsol": -49.1, "RPBE": -44.0, "optB86b-vdW": -48.9}, "400 °C": {"r²SCAN": -22.6, "PBEsol": -21.6, "RPBE": -18.7, "optB86b-vdW": -21.5}, "800 °C": {"r²SCAN": -9.5, "PBEsol": -8.9, "RPBE": -7.1, "optB86b-vdW": -8.8}}}, "the lowest form, in r²SCAN": {"form": "The guest lies off the sites, 1.43 Å from the nearest. Empty or shared sites: Nb (1.4 Å from the guest), N (1.6 Å from the guest), Nb (1.6 Å from the guest). An atom of N (3.4 Å from the guest) lies off the sites, 2.1 Å from an atom of Nb.", "guest's nearest atoms' distances, Å": {"Nb": [2.74, 2.74, 2.75, 2.75, 3.11, 3.16, 3.41, 3.43], "N": [2.83, 2.83, 2.95, 2.95, 3.27, 3.44, 3.54]}, "guest's Bader charge, e": -0.4, "guest's Bader volume, Å³": 23.6, "guest's moment, μB": 0.0, "relaxation volume, Å³": 1.6, "atoms around the guest (x y z from it, Å)": "Nb 2.31 1.13 -0.95; Nb -2.31 1.13 -0.95; Nb 2.27 -1.00 1.19; Nb -2.27 -1.00 1.19; N 2.40 -1.08 -1.04; N -2.40 -1.08 -1.04; N 2.39 1.23 1.23; N -2.39 1.23 1.23; Nb 0.00 -2.91 1.09; Nb 0.00 1.05 -2.98; N 0.00 -1.05 -3.09; Nb 0.00 3.28 -0.93; Nb 0.00 -0.94 3.30; N 0.00 -3.29 -1.01"}, "the highest saddle, in r²SCAN": {"on a hop in which": "an atom of Nb moves 2.97 Å", "that atom's nearest atoms' distances, Å": {"N": [1.98, 2.08, 2.4], "Nb": [2.57]}, "guest's nearest atoms' distances, Å": {"N": [2.57, 2.58, 2.64, 2.72, 3.16, 3.33, 3.33], "Nb": [2.62, 2.64, 2.64, 2.66, 2.74, 3.12, 3.33]}, "guest's Bader charge, e": -0.18, "guest's Bader volume, Å³": 18.8, "guest's moment, μB": 0.0, "relaxation volume, Å³": 9.2, "atoms around the guest (x y z from it, Å)": "N 2.31 -0.03 1.13; N -0.01 2.33 1.11; Nb 2.39 -0.02 -1.07; Nb 0.00 2.40 -1.11; N -2.37 0.09 1.16; Nb -2.40 -0.04 -1.10; Nb -0.01 -2.39 -1.15; N 0.29 -2.48 1.09; Nb -1.31 -1.57 1.82; Nb 0.02 0.01 -3.12; N -0.09 0.00 3.16; N -2.22 2.21 -1.11; Nb 2.21 2.20 1.15; N 2.23 2.22 -1.09; N -2.21 -2.22 -1.14; Nb -2.22 2.27 1.11; N 2.24 -2.24 -1.15; Nb 2.32 -2.25 1.03"}, "path": {"about": "Energies here are r²SCAN's with the quicker settings, over form A, which is the lowest with the final ones. These hops can be repeated without end, and each round advances the guest by 2.2 Å along [0 1 0] on average.", "forms": {"A": {"energy, eV": 0.0, "form": "The guest lies off the sites, 1.43 Å from the nearest. Empty or shared sites: Nb (1.4 Å from the guest), N (1.6 Å from the guest), Nb (1.6 Å from the guest). An atom of N (3.4 Å from the guest) lies off the sites, 2.1 Å from an atom of Nb."}, "B": {"energy, eV": 1.66, "form": "The guest is on a site of Nb, 0.27 Å from its centre. Empty site: Nb (2.9 Å from the guest)."}, "C": {"energy, eV": 3.09, "form": "The guest lies off the sites, 0.99 Å from the nearest. Empty sites: Nb (1.0 Å from the guest), Nb (3.9 Å from the guest)."}, "D": {"energy, eV": 1.91, "form": "The guest lies off the sites, 0.7 Å from the nearest. Empty site: Nb (3.0 Å from the guest)."}}, "hops": [{"from": "B", "to": "C", "in which": "the guest moves 3.64 Å", "top, eV": 4.47}, {"from": "C", "to": "D", "in which": "an atom of Nb moves 2.97 Å", "top, eV": 4.75}, {"from": "D", "to": "D", "in which": "the guest moves 3.1 Å", "top, eV": 3.93}, {"from": "D", "to": "C", "in which": "an atom of Nb moves 2.97 Å", "top, eV": 4.75}, {"from": "C", "to": "B", "in which": "the guest moves 3.64 Å", "top, eV": 4.47}]}, "notes_on_the_results": {"doubts": ["The host's atoms are arranged otherwise in the lowest pair than round the lone vacancy. The other methods take r²SCAN's choice for each, which may itself make their binding energies differ."]}, "run_times": ["r²SCAN relaxation of the perfect supercell, in our DFT code (112 atoms): 61 s on 16 vCPUs (AMD EPYC).", "r²SCAN single points at the full cutoff, on the fine mesh with a search for lower electronic states, and on the coarse mesh, in our DFT code, 2 runs (111 to 112 atoms): 877 to 1,091 s each on 16 vCPUs (AMD EPYC).", "single points in PBEsol, RPBE, optB86b-vdW, in our DFT code, 2 runs (111 to 112 atoms): 123 to 143 s each on 8 vCPUs (AMD EPYC).", "relaxations of a reference crystal or molecule in each functional, in our DFT code, 8 runs (1 to 7 atoms): 7 to 106 s each on 8 vCPUs (AMD EPYC).", "a search for forms and paths with the learned potential PET-OMat-S 1.0, which only proposes structures (111 atoms): 709 s on 8 vCPUs (AMD EPYC).", "a stretch of the search for the lowest path, which is many r²SCAN relaxations and elastic bands, in our DFT code, 2 runs (111 atoms): 311 to 487 s each on one H100.", "a search for forms and paths with the learned potential PET-MAD-S 1.6, which only proposes structures (111 atoms): 2,332 s on 8 vCPUs (Intel Xeon).", "r²SCAN single points at the full cutoff, on the fine mesh with a search for lower electronic states, and on the coarse mesh, in our DFT code, 6 runs (111 to 112 atoms): 42 to 52 s each on one H100.", "single points in PBEsol, RPBE, optB86b-vdW, in our DFT code, 2 runs (111 to 112 atoms): 10 to 30 s each on one H100.", "a search for single sites' forms with the learned potential PET-OMat-S 1.0, which only proposes structures, 2 runs (111 to 112 atoms): 183 to 933 s each on 4 vCPUs (AMD EPYC).", "r²SCAN relaxations of one site, in our DFT code, 2 runs (111 to 112 atoms): 413 to 590 s each on 8 vCPUs (AMD EPYC, AMD EPYC 9755)."]}